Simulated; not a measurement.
{"formula": "PbCl2", "space_group": "Pnma", "property": "relaxed structure and ground state", "method": {"name": "PBE", "program": "dft", "in_general": "The crystal is relaxed with density functional theory in a plane-wave PAW code, using PBE, a GGA functional, with spin. DFT starts from a learned potential's guess (PET-MAD or PET-OMat) where that lies near the starting structure, and from the starting structure too where the guess goes far. A few collinear magnetic orders are tried wherever a moment survives, and the relaxation keeps the starting symmetry unless such an order lowers it. All this is at 0 K, for perfectly ordered crystals, without zero-point energy, spin–orbit coupling, a Hubbard U or long-range dispersion forces.", "caveats": ["Spin–orbit coupling, which is left out, may narrow this gap. In our tests on 186 insulators with lead, pooled over methods from PBE and r²SCAN to hybrids and G₀W₀, it took 0.3 eV off the gap in the median, and up to 1.4."]}, "values": {"volume_Å3_per_atom": 28.21, "density_g_per_cm3": 5.46, "formation_energy_eV_per_atom": -1.196, "band_gap_eV": 3.75, "least_direct_gap_eV": 3.89, "magnetic_order": "none"}, "structure": {"cell": {"a": 7.801, "b": 4.58, "c": 9.475}, "sites": [["Pb", "4c", 0.2349, 0.25, 0.0787], ["Cl", "4c", 0.0081, 0.25, 0.8478], ["Cl", "4c", 0.1415, 0.25, 0.4153]], "relaxed_in": "PBE", "starting_structure": "a measured one from the Crystallography Open Database", "before_relaxation": {"space_group": "Pnma", "cell": {"a": 7.608, "b": 4.525, "c": 9.03}, "sites": [["Pb", "4c", 0.2383, 0.25, 0.0956], ["Cl", "4c", 0.0232, 0.25, 0.837], ["Cl", "4c", 0.139, 0.25, 0.4258]]}}, "measured": ["Measured at an unlisted temperature: a = 7.608 Å, b = 4.525 Å and c = 9.030 Å (Wyckoff, Crystal Structures, volume 1, 1963; COD 9009195). The relaxed volume is 8.9% larger. In the measured cell, the relaxed fractional coordinates put every atom within 0.16 Å of its measured place."], "notes_on_the_results": {"notes": ["Relaxed PbCl₂: space group Pnma, 12 atoms in the primitive cell, 28.21 Å³ per atom, 5.46 g/cm³", "Neighbours: Pb has 7 Cl at 2.81 to 3.27 Å. Cl1 has 3 Pb (1 at 2.81 and 2 at 3.05 Å). Cl2 has 4 Pb (2 at 2.93, 1 at 3.17 and 1 at 3.27 Å).", "Formation energy: −1.196 eV per atom, from fcc Pb (space group Fm-3m) and Cl₂ molecules.", "Magnetism: no moments survive from a start with parallel spins.", "Band gap (PBE): 3.75 eV, indirect, from a point near k = (0, 0.43, 0.33) to the zone-boundary point k = (0.5, 0, 0.5). The least direct gap is 3.89 eV, at a point near k = (0.41, 0, 0.37). Spin–orbit coupling, which is left out, may narrow this gap. In our tests on 186 insulators with lead, pooled over methods from PBE and r²SCAN to hybrids and G₀W₀, it took 0.3 eV off the gap in the median, and up to 1.4. Here k is in the reciprocal axes of the conventional cell."]}, "run_times": {"this_calculation": ["PBE single point (12 atoms, 45 k-points, spin-polarised): 10 s on 4 vCPUs (AMD EPYC).", "PBE relaxation (12 atoms, 45 k-points, 9 steps): 25 s on 4 vCPUs (AMD EPYC).", "PBE relaxation (12 atoms, 108 k-points, 2 steps): 8 s on 16 vCPUs (Intel Xeon).", "PBE single point with band energies, 4 runs (12 atoms, 45 k-points): from 6 s (bands at 17 k-points) to 14 s (bands at 26 k-points) on 4 vCPUs (AMD EPYC), summing to 41 s.", "Together these used 7.2 vCPU-minutes."]}}